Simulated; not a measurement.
{"formula": "NdCuS2", "space_group": "P2_1/c", "property": "point defect", "of": {"defect": "Nd vacancy"}, "method": {"name": "HSE06 supercell at one k-point, with the atoms held where r²SCAN left them after a search in PBEsol, and corrected for its size", "program": "VASP 6.6.1, with our DFT code for the band gap and the permittivities, and pydefect 0.10.1 for the correction"}, "notes": ["Charges from +1 to −3 were calculated, in a supercell of 48 atoms whose images lie 9.7 Å apart. There, at one mean-value k-point, away from Γ, VASP relaxed 49 defect structures with PBEsol, and then, with r²SCAN, the best at each charge that the defect held. A relaxation stops, often at its first step in the second functional, once it is predicted to gain under 4 meV more in the first or 8 meV in the second, and that gain is counted. One that runs out of steps may have up to 50 meV left. The size correction (after Kumagai and Oba) uses a static permittivity of 16.0 to 19.3 by axis.", "Only the nearest neighbours are listed, so longer bonds may be left out.", "The remaining notes are on the crystal's structure and ground state.", "Nd is calculated as trivalent, with its 4f electrons held in the core, so their moment and levels are left out. Its PAW file is pslibrary's, regenerated with an added f projector that was set by agreement with VASP.", "r²SCAN puts Cu's and Ag's filled d levels too high, so such a compound's gap is typically 0.6 to 1.1 eV too narrow, and can close."], "caution": "Some of these results are doubtful; see the notes after them.", "values": {"host_band_gap_eV": 2.07, "stable_charges": [1, -1, -3], "further_charges_may_be_stable": true, "transition_levels": [{"charges": "+1/-1", "above_valence_band_eV": 0.18, "below_conduction_band_eV": 1.88}, {"charges": "-1/-3", "above_valence_band_eV": 0.6, "below_conduction_band_eV": 1.47}]}, "structure": {"cell": {"a": 6.522, "b": 7.19, "c": 6.863, "beta": 97.74}, "sites": [["Nd", "4e", 0.191, 0.0514, 0.3013], ["Cu", "4e", 0.4232, 0.6594, 0.4465], ["S", "4e", 0.0861, 0.7256, 0.4983], ["S", "4e", 0.4128, 0.1154, 0.7239]], "relaxed_in": "r²SCAN", "starting_structure": "a measured one from the Crystallography Open Database"}, "ground_state": {"method": "r²SCAN", "program": "our DFT code", "energy_above_hull_meV_per_atom": 0, "magnetic_order_without_4f_moments": "none"}, "notes_on_the_results": {"notes": ["VASP then ran HSE06 on five of the defect's structures and on the perfect cell, with the atoms held. Those are the states that were stable in r²SCAN or might become so, and the hybrid hasn't tested any other charge. The valence-band top is the perfect cell's highest level, moved by r²SCAN's step from its k-point to the true top, and the gap of 2.1 eV is HSE06's by our DFT code. The 4f electrons of Nd are held in the core, so any band edge, level or trapping that they would bring is left out.", "As the Fermi level rises through the gap, the defect's charge goes from +1 to −1, then −3. (+1/−1) lies 0.18 eV above the valence-band top and 1.88 eV below the conduction-band bottom. It takes more than one electron at once (negative U), and there the charge 0 lies 0.16 eV higher by a hydrogen-like estimate. (−1/−3) lies 0.60 eV above the valence-band top and 1.47 eV below the conduction-band bottom. It takes more than one electron at once, but there the charge −2 lies 0.05 eV higher, so near that a negative U isn't shown.", "Counting from the valence-band top, the study from r²SCAN's energies, in the same gap, has (+1/−1) at 0.17 eV; (−1/−3) at 0.61 eV.", "At a charge of −3, its 7 nearest S (at first 2.83 to 3.10 Å away) move about 0.05 Å outwards, and its 3 nearest Cu (at first 3.29 to 3.39 Å away) move about 0.1 Å inwards. At a charge of −1, one S atom nearby moves 1.2 Å towards the site, and then has 1 S at 2.13 Å and 1 Cu at 2.22 Å. At a charge of +1, one S atom nearby moves 1.2 Å towards the site, and then has 1 S at 2.13 Å and 1 Cu at 2.24 Å, while one other S atom moves 0.9 Å, and 4 atoms have between them formed 2 S–S bonds of 2.14 Å.", "At a charge of +1 and −1 at least one starting structure didn't settle, or rearranged the whole cell, and is left out. At a charge of −1 or above, the vacancy's holes can bond the anions around it in many ways. So further starting structures brought those anions together, or moved one towards the empty site. The most promising new structures, if any, were also relaxed in r²SCAN, and count where it finds them clearly lower. A still lower one isn't ruled out.", "The remaining notes are on the crystal's structure and ground state.", "Learned potentials relaxed some other structures of this formula and put them higher, and DFT didn't calculate them, so one may still be lower."], "on_the_method": {"known_error": "This sort of defect wasn't checked systematically, but donors' levels deeper than 0.1 eV were 0.3 eV from measured ones on average, and anion vacancies' 0.5 eV."}}, "run_times": {"this_property": ["Our DFT code, r²SCAN single point (16 atoms, 36 k-points): 8 s on 4 vCPUs (AMD EPYC 9R45).", "Our DFT code, HSE06 single point with band energies (16 atoms, 54 k-points, bands at 1 k-point): 3.1 min on 16 vCPUs (AMD EPYC).", "Our DFT code, r²SCAN single point with band energies (16 atoms, 60 k-points, bands at 4 k-points): 22 s on 4 vCPUs (AMD EPYC).", "Our DFT code, r²SCAN DFPT Γ-point phonons, permittivity and Born charges with their ground state (16 atoms, 90 k-points, 384-point k-mesh for the field's response in a reduced basis): 13 min on 16 vCPUs (AMD EPYC).", "pydefect, finite-size charge corrections, 58 runs: 2 to 4 s each on 4 vCPUs, summing to 2.8 min.", "Its runs, timed or not, include those on the perfect crystal, and the semilocal search for the defect's structures."]}}